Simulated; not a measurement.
{"material": "amorphous SiO₂/largely crystalline HfO₂ with an oxide layer of 75% Ga and 25% Tl", "family": "dipole layers between amorphous silica and largely crystalline hafnia", "design": {"dopant": "Tl", "codopant": "Ga", "share": 75}, "added_cations_1e14_per_cm2": {"Ga": 5.44, "Tl": 1.81}, "method": "Learned potentials made this structure. NEP89 quenched the two films, and PET-MAD relaxed them, and then, with every mass set to 25 u, melted the middle of the stack at 5000 K, held it at 3200 K for 4.5 ps, cooled it to 1400 K in 9 ps and then to 100 K, and relaxed it. r²SCAN at 500 eV (PAW, Γ point, dipole correction) then relaxed it for up to 12 steps, towards 0.12 eV/Å. Atoms tagged 0 stayed where the potentials put them, and those tagged 2 moved as one body. The undoped stacks' and crystalline oxides' values were calculated beforehand in the DFT code, with the same PAW files. A threshold shift is the vacuum step of a blank, which is the same stack with a layer of HfO₂, less this stack's.", "check_against_measurements": "This method missed its check: for six elements, differences between mean shifts were 0.32 V off, where 0.25 was allowed and predicting no change gives 0.44. That supports a large change's direction, and not its size. The other quantities are unchecked. No measured shift was compared for Ga. No measured shift was compared for Tl.", "limits": "There is no silicon channel, gate metal or fixed charge, and the layer was put at the interface by hand. The potentials have no explicit long-range electrostatics. PET-MAD's energies favour large dipoles more than r²SCAN's do, so it probably exaggerates differences between layers. The slab's free faces can set its gap. The melt's height is fixed by an assumed volume for each oxide, which the added thickness mostly repeats.", "note": "This is one small glass. Its step scatters from glass to glass by 0.6 to 1.2 V, depending on the layer, so only the mean of many is a prediction. A state's shares are as the DFT code divides it among the atoms, and another division would give other shares.", "zero_of_the_shifts": "The blank only adds HfO₂ to HfO₂, which should shift nothing, yet its vacuum step lies 0.26 ± 0.05 V from that of the stack with no layer, for an unknown cause. So the zero of these shifts is unsure by about that much, and those from the blank were mostly more negative than the measured ones.", "threshold_shift_of_all_cells_V": {"mean": -0.435, "standard_error": 0.077, "cells": 125, "mean_from_the_stack_with_no_layer": -0.174}, "r2SCAN": {"vacuum_step_hafnia_less_silica_eV": -1.419, "slab_gap_eV": 3.656, "highest_filled_state_shares": {"Si": 0.0, "O": 0.95, "Hf": 0.02, "Ga": 0.03, "Tl": 0.0}, "lowest_empty_state_shares": {"Si": 0.0, "O": 0.4, "Hf": 0.59, "Ga": 0.01, "Tl": 0.0}, "threshold_shift_V": -0.663, "largest_force_left_eV_per_angstrom": 0.102, "dopants": {"Ga": {"effective_coordination_number": 4.33, "oxygen_bond_angstrom": 1.88, "share_of_its_oxygens_on_Si": 0.04, "share_of_its_oxygens_on_Hf": 0.91}, "Tl": {"effective_coordination_number": 4.59, "oxygen_bond_angstrom": 2.764, "share_of_its_oxygens_on_Si": 0.45, "share_of_its_oxygens_on_Hf": 0.64}}, "Si_O_Si_bridges": 46, "oxygens_on_one_Si": 4, "O_O_bonds": 0}, "structure_from_the_learned_potentials": {"cell_angstrom": [10.5, 10.5, 29.0], "elements": "Si Si Si O O Si O Si O O O O O Si O Si O Si O O O Si O O Si O O O O O Si Si Si O Si Si O Si O O O O Si O Si O O O O O Si Si O O O Si Si O O O Si O O Si O O O O O O O O Hf O O O Hf O O O O O O O O O O O Hf Hf O O O O Hf O Hf Hf Hf Hf Hf O O O O Hf O Hf O Hf Hf O O O O Hf O O Hf O Hf Hf Hf O O Hf Hf O Hf Hf O O O O Hf O O O O O O O O O O O Ga Ga Ga O O O O Ga Ga Ga O Tl Tl O O O", "tags": "100000100111101010100010000011111100110000011010001111111110111101101000122212212212222111111221112121211212122211211122211221112212212111221221111111111111111111", "positions_angstrom": [[3.996, 6.092, 12.154], [4.351, 6.326, 8.958], [2.448, 8.462, 8.11], [2.838, 4.144, 6.27], [7.627, 9.33, 5.412], [5.653, 1.527, 7.859], [5.072, 0.838, 9.192], [7.677, 0.293, 6.106], [6.146, 0.677, 6.54], [1.028, 6.097, 10.12], [10.016, 8.081, 13.036], [3.992, 6.246, 10.531], [3.922, 7.637, 12.75], [7.079, 5.138, 6.212], [7.087, 0.79, 11.762], [1.261, 4.443, 6.519], [1.616, 3.635, 10.654], [0.442, 7.311, 6.46], [4.597, 9.375, 10.875], [1.574, 8.473, 6.726], [0.241, 3.421, 5.718], [9.214, 2.897, 6.034], [7.503, 3.548, 11.127], [8.537, 1.519, 5.375], [8.112, 7.9, 6.042], [5.745, 7.101, 8.8], [7.882, 7.853, 7.663], [10.353, 6.924, 7.911], [9.646, 4.35, 10.08], [9.211, 2.219, 12.374], [0.284, 7.359, 9.444], [8.087, 1.995, 11.269], [8.986, 7.578, 11.896], [0.78, 3.505, 13.214], [7.291, 6.694, 8.652], [4.309, 4.074, 6.948], [5.744, 9.574, 13.341], [7.25, 9.933, 12.699], [3.362, 9.729, 8.458], [4.557, 2.524, 7.26], [8.149, 4.062, 5.65], [8.451, 0.153, 7.524], [8.473, 1.536, 8.392], [7.663, 8.545, 11.916], [3.925, 10.409, 9.807], [7.405, 5.312, 7.804], [1.388, 8.518, 9.336], [3.285, 7.091, 8.024], [7.002, 2.208, 8.462], [9.685, 7.836, 5.608], [4.39, 9.157, 12.479], [8.375, 4.919, 10.91], [9.602, 7.852, 10.401], [5.185, 5.241, 12.758], [8.838, 5.922, 12.154], [10.451, 2.084, 13.35], [2.51, 0.952, 12.209], [8.865, 1.408, 9.949], [0.959, 0.927, 12.737], [4.376, 4.826, 8.382], [2.061, 3.776, 12.214], [7.66, 6.136, 10.101], [3.034, 2.483, 12.511], [0.699, 4.57, 9.707], [0.984, 4.418, 8.139], [2.743, 0.682, 10.618], [3.336, 10.296, 12.989], [9.368, 2.627, 7.632], [9.072, 4.281, 16.164], [7.318, 6.586, 5.477], [1.026, 5.926, 5.882], [5.529, 4.662, 6.022], [1.464, 9.892, 19.567], [3.925, 6.412, 21.802], [6.412, 1.166, 23.561], [3.925, 9.912, 21.804], [6.609, 2.901, 19.472], [6.454, 6.413, 21.604], [1.207, 6.408, 21.625], [0.401, 4.665, 19.915], [6.411, 4.664, 23.559], [3.612, 1.159, 23.622], [8.127, 6.459, 17.748], [8.852, 8.16, 23.625], [1.166, 4.659, 23.582], [6.412, 8.169, 23.554], [9.181, 2.906, 21.81], [6.834, 6.219, 14.812], [6.913, 9.963, 19.532], [5.539, 10.028, 16.113], [5.348, 8.071, 19.876], [3.801, 8.566, 16.818], [3.587, 0.658, 16.61], [6.454, 9.919, 21.6], [2.463, 6.41, 23.205], [5.281, 1.25, 20.044], [1.371, 6.539, 19.499], [9.347, 4.643, 18.046], [10.299, 1.157, 22.105], [8.05, 2.504, 15.649], [7.704, 9.911, 23.189], [7.816, 1.27, 19.97], [1.208, 9.911, 21.624], [5.554, 6.4, 17.805], [5.332, 4.689, 19.854], [2.463, 2.908, 23.204], [7.884, 8.151, 19.552], [10.296, 4.657, 22.107], [2.625, 3.57, 18.212], [7.704, 6.41, 23.192], [2.463, 9.91, 23.205], [9.181, 9.908, 21.808], [3.06, 6.136, 18.507], [2.606, 1.046, 19.258], [6.456, 2.909, 21.602], [1.361, 2.787, 19.471], [7.912, 4.628, 19.541], [7.918, 2.646, 17.794], [7.704, 2.907, 23.191], [3.612, 8.16, 23.621], [5.043, 4.662, 22.086], [10.032, 9.39, 14.528], [6.781, 6.41, 19.485], [1.209, 2.904, 21.623], [3.927, 2.911, 21.806], [9.412, 8.23, 18.002], [4.3, 4.621, 17.808], [2.627, 5.24, 12.554], [5.042, 8.164, 22.083], [5.044, 1.162, 22.085], [2.65, 8.311, 19.628], [1.168, 8.161, 23.582], [8.85, 4.657, 23.623], [4.49, 4.582, 15.85], [10.297, 8.16, 22.107], [6.732, 0.982, 15.823], [0.897, 9.486, 17.717], [6.807, 8.652, 16.472], [1.168, 1.161, 23.582], [8.854, 1.156, 23.624], [10.402, 2.761, 18.128], [9.182, 6.409, 21.813], [3.61, 4.661, 23.62], [0.068, 8.198, 19.91], [5.199, 2.784, 17.994], [6.907, 3.378, 14.433], [6.835, 6.867, 16.416], [9.169, 1.379, 18.667], [4.086, 7.762, 18.474], [8.67, 10.152, 18.208], [5.554, 10.29, 18.103], [0.105, 1.054, 19.975], [1.391, 9.767, 14.98], [4.259, 1.193, 18.379], [2.342, 9.684, 16.48], [5.772, 4.802, 14.446], [9.876, 1.761, 14.819], [10.376, 5.792, 14.686], [2.512, 2.735, 15.612], [0.105, 6.376, 17.973], [9.527, 8.279, 16.006], [8.33, 10.225, 13.826]]}, "structure_after_r2SCAN": {"cell_angstrom": [10.5, 10.5, 29.0], "elements": "Si Si Si O O Si O Si O O O O O Si O Si O Si O O O Si O O Si O O O O O Si Si Si O Si Si O Si O O O O Si O Si O O O O O Si Si O O O Si Si O O O Si O O Si O O O O O O O O Hf O O O Hf O O O O O O O O O O O Hf Hf O O O O Hf O Hf Hf Hf Hf Hf O O O O Hf O Hf O Hf Hf O O O O Hf O O Hf O Hf Hf Hf O O Hf Hf O Hf Hf O O O O Hf O O O O O O O O O O O Ga Ga Ga O O O O Ga Ga Ga O Tl Tl O O O", "tags": "100000100111101010100010000011111100110000011010001111111110111101101000122212212212222111111221112121211212122211211122211221112212212111221221111111111111111111", "positions_angstrom": [[4.144, 6.119, 12.144], [4.351, 6.326, 8.958], [2.448, 8.462, 8.11], [2.838, 4.144, 6.27], [7.627, 9.33, 5.412], [5.653, 1.527, 7.859], [5.12, 0.801, 9.183], [7.677, 0.293, 6.106], [6.146, 0.677, 6.54], [1.058, 6.117, 10.118], [10.19, 8.149, 12.971], [4.017, 6.269, 10.532], [4.035, 7.655, 12.764], [7.079, 5.138, 6.212], [7.2, 0.805, 11.798], [1.261, 4.443, 6.519], [1.715, 3.676, 10.628], [0.442, 7.311, 6.46], [4.699, 9.351, 10.862], [1.574, 8.473, 6.726], [0.241, 3.421, 5.718], [9.214, 2.897, 6.034], [7.583, 3.557, 11.17], [8.537, 1.519, 5.375], [8.112, 7.9, 6.042], [5.745, 7.101, 8.8], [7.882, 7.853, 7.663], [10.353, 6.924, 7.911], [9.7, 4.346, 10.098], [9.364, 2.22, 12.342], [0.298, 7.366, 9.434], [8.182, 2.016, 11.286], [9.098, 7.602, 11.906], [0.945, 3.492, 13.183], [7.291, 6.694, 8.652], [4.309, 4.074, 6.948], [5.885, 9.586, 13.353], [7.4, 9.939, 12.703], [3.362, 9.729, 8.458], [4.557, 2.524, 7.26], [8.149, 4.062, 5.65], [8.451, 0.153, 7.524], [8.473, 1.536, 8.392], [7.761, 8.548, 11.924], [3.989, 10.363, 9.794], [7.405, 5.312, 7.804], [1.397, 8.528, 9.334], [3.285, 7.091, 8.024], [7.002, 2.208, 8.462], [9.685, 7.836, 5.608], [4.529, 9.164, 12.476], [8.434, 4.942, 10.925], [9.619, 7.866, 10.376], [5.417, 5.355, 12.687], [8.948, 5.954, 12.137], [10.624, 2.077, 13.283], [2.65, 0.945, 12.169], [8.899, 1.418, 9.94], [1.094, 0.894, 12.672], [4.376, 4.826, 8.382], [2.212, 3.775, 12.17], [7.691, 6.122, 10.09], [3.179, 2.475, 12.424], [0.742, 4.588, 9.709], [0.984, 4.418, 8.139], [2.811, 0.641, 10.591], [3.512, 10.336, 12.96], [9.368, 2.627, 7.632], [9.553, 4.377, 16.02], [7.318, 6.586, 5.477], [1.026, 5.926, 5.882], [5.529, 4.662, 6.022], [2.027, 10.051, 19.427], [4.55, 6.557, 21.664], [7.037, 1.311, 23.423], [4.55, 10.057, 21.665], [7.158, 3.031, 19.34], [7.079, 6.558, 21.466], [1.832, 6.553, 21.487], [0.981, 4.822, 19.781], [7.036, 4.809, 23.42], [4.238, 1.304, 23.484], [8.668, 6.598, 17.584], [9.477, 8.305, 23.486], [1.792, 4.804, 23.443], [7.037, 8.314, 23.416], [9.806, 3.05, 21.671], [7.262, 6.387, 14.644], [7.445, 10.103, 19.37], [5.947, 10.113, 15.94], [5.927, 8.211, 19.732], [4.264, 8.667, 16.633], [4.033, 0.748, 16.461], [7.079, 10.064, 21.462], [3.089, 6.554, 23.066], [5.868, 1.366, 19.895], [1.929, 6.698, 19.362], [9.899, 4.807, 17.877], [10.924, 1.302, 21.966], [8.393, 2.628, 15.564], [8.33, 10.056, 23.051], [8.382, 1.402, 19.841], [1.833, 10.056, 21.485], [6.098, 6.538, 17.663], [5.914, 4.833, 19.722], [3.088, 3.053, 23.066], [8.451, 8.295, 19.401], [10.921, 4.802, 21.969], [3.119, 3.758, 18.056], [8.33, 6.555, 23.053], [3.088, 10.055, 23.067], [9.806, 10.053, 21.669], [3.628, 6.303, 18.416], [3.161, 1.215, 19.114], [7.081, 3.054, 21.463], [1.899, 2.946, 19.33], [8.481, 4.762, 19.367], [8.398, 2.737, 17.666], [8.329, 3.052, 23.052], [4.237, 8.304, 23.482], [5.668, 4.807, 21.947], [10.334, 9.538, 14.415], [7.346, 6.548, 19.333], [1.834, 3.049, 21.484], [4.552, 3.056, 21.667], [9.959, 8.38, 17.874], [4.818, 4.772, 17.697], [2.825, 5.203, 12.572], [5.667, 8.308, 21.945], [5.669, 1.307, 21.946], [3.233, 8.498, 19.464], [1.793, 8.306, 23.443], [9.476, 4.802, 23.484], [4.934, 4.732, 15.743], [10.922, 8.305, 21.968], [7.038, 1.162, 15.719], [1.386, 9.597, 17.601], [7.254, 8.794, 16.34], [1.793, 1.306, 23.443], [9.479, 1.301, 23.485], [10.915, 2.908, 18.008], [9.807, 6.554, 21.674], [4.236, 4.806, 23.481], [0.653, 8.344, 19.789], [5.693, 2.927, 17.886], [7.298, 3.545, 14.331], [7.371, 7.019, 16.257], [9.712, 1.514, 18.528], [4.654, 7.932, 18.317], [9.194, 10.299, 18.05], [6.015, 10.369, 17.969], [0.668, 1.196, 19.834], [1.722, 9.799, 14.876], [4.802, 1.308, 18.225], [2.778, 9.779, 16.312], [6.173, 4.975, 14.324], [10.122, 1.666, 14.758], [10.902, 5.973, 14.602], [3.017, 2.884, 15.502], [0.666, 6.521, 17.825], [9.934, 8.382, 15.878], [8.494, 10.203, 13.815]]}, "run_times": ["melt and quench of 2 cells with the learned potential PET-MAD, 64 runs (162 atoms): 3,101 to 7,456 s each on 4 vCPUs (AMD EPYC, Intel Xeon).", "r²SCAN relaxation, 126 runs (162 atoms): 112 to 1,014 s each on 16 vCPUs (AMD EPYC, Intel Xeon).", "HSE06 single point, 4 runs (162 atoms): 435 to 557 s each on 16 vCPUs (AMD EPYC)."]}